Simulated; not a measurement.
{"formula": "Fe3Al", "space_group": "Fm-3m", "property": "Bader charges", "method": {"name": "r²SCAN, with Bader's analysis of the density", "program": "our DFT code", "known_error": "In our tests on over 100 crystals, our DFT code's and VASP's mean charges of an element differed by 0.01 e in the median, and by about 0.3 e at most, in perchlorates, where our DFT code's match a calculation with all the electrons."}, "notes": ["Sites are numbered by element in the order of the structure's list, and are given only where an element's atoms differ by 0.05 e or more.", "A Bader charge is not an oxidation state: in a salt it's usually smaller, and in an alloy it also counts how the atoms share the space.", "Our own script averages the atoms' charges, and gives any maximum of the density on a bond between two like atoms of a non-metal or metalloid to those atoms.", "Electrons between the atoms, as in an electride, count as an atom's unless the density has a maximum there.", "The remaining notes are on the crystal's structure and ground state.", "A real form can lie above another if it is made at high pressure or temperature. DFT can also misrank two forms, as r²SCAN puts rutile above anatase, and hcp Co above bcc.", "r²SCAN puts the magnetic metals Cr, Fe and Co too low in energy beside many of their compounds, so one that has been made can seem unstable, most of all where that element is among its competing phases.", "r²SCAN can give a metal moments that are too large, or that the real one lacks, and can choose the wrong order."], "caution": "The crystal's structure or ground state is in some doubt; see the notes after the results.", "values": {"mean_charges_e": {"Fe": -0.48, "Al": 1.45}, "charges_of_unlike_sites_e": {"Fe1": -0.11, "Fe2": -0.67}, "mean_basin_volumes_Å3": {"Fe": 13.7, "Al": 7.3}}, "structure": {"cell": {"a": 5.785}, "sites": [["Fe", "4a", 0, 0, 0], ["Fe", "8c", 0.25, 0.25, 0.25], ["Al", "4b", 0.5, 0.5, 0.5]], "relaxed_in": "r²SCAN", "starting_structure": "a calculated one from the Materials Project"}, "ground_state": {"method": "r²SCAN", "program": "our DFT code", "energy_above_hull_meV_per_atom": 41, "magnetic_order": "ferromagnetic"}, "notes_on_the_results": {"notes": ["The remaining notes are on the crystal's structure and ground state.", "Another structure of this formula, one from the Materials Project in space group Pm-3m, lies 34 meV per atom below the crystal."]}, "run_times": {"this_property": ["Our DFT code, r²SCAN single point with Bader charges (4 atoms, 16×16×16 k-mesh, spin-polarised): 18 s on 4 vCPUs (AMD EPYC)."]}}